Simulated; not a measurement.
{"formula": "K2CdHfS4", "space_group": "P2/m", "property": "spin–orbit splittings at the band edges", "method": {"name": "r²SCAN with spin–orbit coupling", "program": "dft", "known_error": "In our tests on 11 semiconductors with no atom heavier than tellurium, r²SCAN's split-off energies were typically 5% under the measured ones (in Carrier and Wei, arXiv:cond-mat/0403409), while its gaps are usually too narrow, and its spin splittings have had only one test against measurement (Sakano et al., arXiv:1205.3005)."}, "notes": ["The bands, and so the gap, were made self-consistent with spin–orbit coupling, with no atom moved.", "The crystal has an inversion, which with time reversal keeps every level twofold, so no band's spins are split.", "Coordinates of k are in the reciprocal axes of the conventional cell.", "The remaining notes are on the crystal's structure and ground state.", "The gap in r²SCAN is typically 20 to 30% too narrow, by our tests."], "structure": {"cell": {"a": 6.882, "b": 3.843, "c": 7.6, "beta": 108.13}, "sites": [["K", "1a", 0, 0, 0], ["K", "1e", 0.5, 0.5, 0], ["Cd", "1f", 0, 0.5, 0.5], ["Hf", "1g", 0.5, 0, 0.5], ["S", "2m", 0.2484, 0, 0.6895], ["S", "2n", 0.2901, 0.5, 0.2996]], "relaxed_in": "r²SCAN", "starting_structure": "a calculated one from the Alexandria database"}, "values": {"r²SCAN_gap_without_the_coupling_eV": 1.38, "r²SCAN_gap_with_the_coupling_eV": 1.37, "valence_top_at": "zone-boundary point k = (0.5, 0, 0)", "conduction_bottom_at": "Γ", "valence_spin_splitting_meV": 0, "valence_spin_splitting_coefficient_α_eV_Å": 0, "conduction_spin_splitting_meV": 0, "conduction_spin_splitting_coefficient_α_eV_Å": 0}, "ground_state": {"method": "r²SCAN", "program": "dft", "energy_above_hull_meV_per_atom": 21, "magnetic_order": "none"}, "notes_on_the_results": {"notes": ["Without the coupling, neither edge is a threefold level that lies clear of the other bands, so no split-off energy is given."]}, "run_times": {"this_property": ["r²SCAN+SOC single point with band energies (8 atoms, 50 k-points, with a search for the band edges over many further k-points): 10 s on 16 vCPUs (Intel Xeon)."]}}